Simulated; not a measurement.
{"material": "amorphous Zr₇₁Si₁₅Ti₁₄ oxide", "family": "amorphous high-κ oxides", "design": {"base": "Zr", "second": "Si", "second_percent": 15, "third": "Ti", "third_percent": 14, "fourth": null, "fourth_percent": 0, "nitrogen": 0}, "nominal_atomic_percent": {"O": 66.67, "Si": 5.0, "Ti": 4.67, "Zr": 23.67}, "method": "The learned potential PET-MAD-S 1.6 cooled 6 melts of about 100 atoms (starting temperature 3600 to 4000 K) at 80 to 89 K/ps, with its pressure corrected to DFT's, to 45% of their starting temperature, and then to 300 K in a few ps. r²SCAN+rVV10 then relaxed each glass's atoms and volume at 0 K. Springs kept the hot anions from pairing. So fast a quench leaves more disorder than a real glass has, and the composition may really crystallise or unmix. VASP then calculated the cells in r²SCAN+rVV10 at one k-point, without spin. A cell counts as relaxed if no force is over 0.15 eV/Å. A learned potential proposes how the ions follow a strain or a field, and directions in which it slides are pinned. That can leave one cell's modulus a fifth too high. The moduli are Voigt's averages, an upper bound. Neighbours are counted within 1.32 times the cation's usual distance to its three nearest anions, and their means are over the cations. The mean bond length averages each kind of bond's median. The formation energy is from the elements' crystals and molecules, whose runs had their own cutoff and k-meshes, with no correction. The electrons' responses are plain r²SCAN's. The spectrum is of independent electrons on a finer mesh, with the empty bands raised by HSE06's shift. Tauc's line is fitted where α is 30,000 to 200,000 per cm, and no gap is given where it ends well below the cells' lowest transitions. The index is at 633 nm, from ε∞ in a finite field, with that spectrum's dispersion.", "check_against_measurements": {"summary": "Against measurements on dense films and bulk glasses of oxides and oxynitrides, this method's mean error, and its root-mean-square error in a change, were: density 1% low and 5% (45 cases); Young's modulus 18% low and 21% (29 cases); index 1% high and 3% (34 cases); dielectric constant κ 3% low and 37% (76 cases); Tauc gap 13% low and 23% (31 cases, and 1 with no value). Over amorphous materials of all sorts, they were 1% high and 2% for 50 bond lengths, and 1% high and 13% for 53 coordination numbers. No formation energy or thermal conductivity was compared.", "properties": {"density": {"bar": "met", "least_change_taken_as_resolved": "12%"}, "Young's modulus": {"bar": "missed, with an error in a change of 21% (23% among films), against a bar of 11% and 64% for predicting no change", "least_change_taken_as_resolved": "26%"}, "refractive index": {"bar": "missed, with an error in a change of 4.1% among films, against a bar of 3.5% and 19% for predicting no change", "least_change_taken_as_resolved": "7%"}, "dielectric constant κ": {"bar": "missed, with an error in a change of 37% (45% among films), against a bar of 15% and 90% for predicting no change", "least_change_taken_as_resolved": "57%"}, "Tauc gap": {"bar": "missed, with an error in a change of 23%, against a bar of 9% and 39% for predicting no change", "least_change_taken_as_resolved": "26%"}, "mean bond length": {"bar": "missed, with an error in a change of 2.7% among films, against a bar of 2% and 22% for predicting no change", "least_change_taken_as_resolved": "4%"}, "mean coordination number": {"bar": "missed, with an error in a change of 13% (15% among films), against a bar of 10% and 69% for predicting no change", "least_change_taken_as_resolved": "17%"}}}, "known_limit": "In the comparison with measurements, five of nine films with much La or Zr had a calculated κ of 1.6 to 1.8 times the measured one, though two of LaLuO₃ had a third too little. So a rise in κ that comes from adding either may not be real.", "density_g_per_cm3": {"mean": 4.797, "standard_error": 0.047, "cells": 6}, "youngs_modulus_gpa": {"mean": 116.839, "standard_error": 5.054, "cells": 5}, "refractive_index": {"mean": 2.105, "standard_error": 0.013, "cells": 4}, "static_dielectric_constant": {"mean": 20.009, "standard_error": 1.238, "cells": 4}, "tauc_gap_ev": {"mean": 4.573, "standard_error": 0.012, "cells": 4}, "mean_coordination": {"mean": 5.945, "standard_error": 0.047, "cells": 6}, "mean_bond_length_angstrom": {"mean": 2.059, "standard_error": 0.005, "cells": 6}, "formation_energy_ev_per_atom": {"mean": -3.492, "standard_error": 0.004, "cells": 6}, "reuss_lower_bound_on_youngs_modulus_gpa": 101.727, "neighbours": {"O": {"Si": {"number": 0.299, "median_distance_angstrom": 1.631}, "Ti": {"number": 0.383, "median_distance_angstrom": 1.932}, "Zr": {"number": 2.291, "median_distance_angstrom": 2.136}}, "Si": {"O": {"number": 4.0, "median_distance_angstrom": 1.631}}, "Ti": {"O": {"number": 5.5, "median_distance_angstrom": 1.932}}, "Zr": {"O": {"number": 6.441, "median_distance_angstrom": 2.136}}}, "spectrum": {"note": "Near and below the gap it includes the defect states that so fast a quench leaves.", "photon_energy_ev": [3.6, 4.1, 4.6, 5.1, 5.6, 6.1, 6.6, 7.1, 7.6], "epsilon_2": [0.0, 0.0, 0.017, 0.321, 1.255, 2.102, 3.203, 4.349, 5.076]}, "notes_on_the_results": {"remarks": ["Cell 4 gave no elastic constants. They came out unstable, which this method's noise can cause.", "HSE06's highest filled and lowest empty levels at Γ, which may be a defect's, lie 4.66, 4.48, 4.67, 4.76 eV apart in the cells. It puts the six levels on each side of the gap 1.24 eV further apart, on average, than r²SCAN does.", "Tauc's line is fitted to the cells' mean r²SCAN spectrum of independent electrons, raised by that much, where α is 30,000 to 200,000 cm⁻¹. α first reaches 10,000 cm⁻¹ at 4.85 eV and 100,000 cm⁻¹ at 5.45 eV.", "The cells' own indices are 2.079, 2.143, 2.100, 2.099, and those cells' mean density is 4.752 g/cm³."]}, "run_times": ["melt and quench on the learned potential PET-MAD-S 1.6 (with VASP's single points, to correct its pressure), 6 runs (99 to 102 atoms): 4,542 to 6,362 s each on 4 vCPUs (AMD EPYC, Intel Xeon).", "r²SCAN+rVV10 relaxation in VASP, 6 runs (99 to 102 atoms): 411 to 1,096 s each on 16 vCPUs (AMD EPYC, Intel Xeon).", "r²SCAN response to a field in VASP, 4 runs (99 to 102 atoms): 910 to 2,639 s each on 16 vCPUs (AMD EPYC, Intel Xeon).", "r²SCAN+rVV10 force constants in VASP, 4 runs (99 to 102 atoms): 492 to 772 s each on 16 vCPUs (AMD EPYC, Intel Xeon).", "r²SCAN+rVV10 elastic constants in VASP, 5 runs (99 to 102 atoms): 675 to 1,701 s each on 16 vCPUs (AMD EPYC, Intel Xeon).", "HSE06 levels in VASP, 4 runs (99 to 102 atoms): 115 to 286 s each on 16 vCPUs (AMD EPYC, Intel Xeon).", "r²SCAN optical spectrum in VASP, 4 runs (99 to 102 atoms): 629 to 1,255 s each on 16 vCPUs (AMD EPYC, Intel Xeon).", "r²SCAN+rVV10 elastic constants in VASP, with no result: 1,031 s on 16 vCPUs (Intel Xeon)."]}